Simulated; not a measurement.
{"formula": "BaNd2CuO5", "space_group": "P4/mbm", "property": "electronic permittivity and Born charges", "method": {"name": "HSE06 perturbation theory, with the ions held, on the structure from r²SCAN, in its magnetic order", "program": "our DFT code", "known_error": "In our tests of HSE06 on 15 magnetic insulators, beside four in which it gave no value or didn't finish, the electronic permittivity was typically 6% from the measured one, and no crystal's mean error was much over 10%, except in two compounds of Eu, whose values were 20 and 51% too high, but no tested crystal had 4f in the core."}, "notes": ["The indices and the reflectance, at normal incidence, hold well below the gap and above the vibrations, and the polarisability is by Clausius and Mossotti's relation. A single permittivity is a mean over directions, and the single index and the reflectance follow from the mean electronic permittivity. The principal indices are listed lowest first, and the birefringence is their spread.", "Tensors have x along a and y in the plane of a and b, and a Born tensor is that of the atom at its site's listed position, with a row for each direction of the field. An element's sites are numbered in the structure's order.", "The structure's stability wasn't tested in HSE06.", "The remaining notes are on the crystal's structure and ground state.", "Nd is calculated as trivalent, with its 4f electrons held in the core, so their moment and levels are left out. Its PAW file is pslibrary's, regenerated with an added f projector that was set by agreement with VASP.", "r²SCAN can choose the wrong magnetic order, or give one to a crystal that really has none."], "caution": "The crystal's structure or ground state is in some doubt; see the notes after the results.", "structure": {"cell": {"a": 6.72, "c": 5.824}, "sites": [["Ba", "2a", 0, 0, 0], ["Nd", "4h", 0.1723, 0.6723, 0.5], ["Cu", "2d", 0, 0.5, 0], ["O", "2b", 0, 0, 0.5], ["O", "8k", 0.3612, 0.8612, 0.2413]], "relaxed_in": "r²SCAN", "starting_structure": "a measured one from the Crystallography Open Database"}, "values": {"electronic_permittivity": 4.44, "refractive_index": 2.11, "principal_refractive_indices": [2.098, 2.098, 2.122], "birefringence": 0.024, "reflectance_below_the_gap": 0.127, "electronic_polarisability_Å3_per_formula_unit": 16.8, "electronic_permittivity_tensor": [[4.4, 0, 0], [0, 4.4, 0], [0, 0, 4.5]], "born_charges_e": [{"site": "Ba", "mean": 2.8, "tensor": [[2.69, -0.04, 0], [0.04, 2.69, 0], [0, 0, 3.02]]}, {"site": "Nd", "mean": 4.0, "tensor": [[4.21, 0.34, 0], [0.34, 4.21, 0], [0, 0, 3.58]]}, {"site": "Cu", "mean": 1.58, "tensor": [[1.09, -0.79, 0], [-0.79, 1.09, 0], [0, 0, 2.57]]}, {"site": "O1", "mean": -2.63, "tensor": [[-2.93, 0.19, 0], [-0.19, -2.93, 0], [0, 0, -2.04]]}, {"site": "O2", "mean": -2.44, "tensor": [[-2.32, -0.22, 0.28], [-0.22, -2.32, 0.28], [0.35, 0.35, -2.68]]}]}, "ground_state": {"method": "r²SCAN", "program": "our DFT code", "energy_above_hull_meV_per_atom": 0, "magnetic_order_without_4f_moments": "ferromagnetic", "kind_of_order_is_decided_in_this_method": false}, "notes_on_the_results": {"notes": ["The remaining notes are on the crystal's structure and ground state.", "The magnetic order is undecided, since the lowest states are too close to rank with confidence.", "The gap depends on the order: in r²SCAN and on the same k-points, another state, with opposed spins and no net moment, has a gap that is 0.13 eV wider.", "Without a U, the gap in r²SCAN of a compound with moments on an open d shell can be several times too narrow."]}, "run_times": {"this_property": ["Our DFT code, HSE06 single point (18 atoms, 3×3×3 k-mesh, spin-polarised): 1.9 min on 16 vCPUs (Intel Xeon).", "Our DFT code, HSE06 DFPT permittivity and Born charges with their ground state (18 atoms, 3×3×3 k-mesh, 6×6×6 k-mesh for the field's response in a reduced basis, 2×2×2 k-mesh for the exact exchange in that response, spin-polarised): 40 min on 32 vCPUs (Intel Xeon).", "Together these used 22 vCPU-hours."]}}